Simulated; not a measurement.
{"formula": "RbNbMoO6", "space_group": "P3", "property": "effective masses", "method": {"name": "r²SCAN without spin–orbit coupling or phonons, as the bare bands' conductivity masses, averaged over each edge's carriers at 300 K", "program": "The DFT code and BoltzTraP2 26.3.1"}, "notes": ["A carrier's mass is the harmonic mean over directions.", "The distance to the next band is the least at one k-point, among the states within 0.1 eV of the edge.", "Values are capped at 50 mₑ. A heavier mass is only rough, and the interpolation's noise can make it far too light.", "Coordinates of k are in the reciprocal axes of the conventional cell.", "The remaining notes are on the crystal's structure and ground state.", "In a wide-gap oxide of Ti, V, Nb, Ta, Mo or W, the gap in r²SCAN is typically 0 to 15% below the measured edge of absorption, by our tests."], "caution": "Some of these results are doubtful; see the notes after them.", "values": {"electron_mass_mₑ": 7.3, "electron_masses_by_direction_mₑ": {"in the ab plane": 5.0, "along c": "over 50"}, "electron_density_of_states_mass_mₑ": 18, "effective_density_of_conduction_states_at_300_K_per_cm3": 2e+21, "conduction_bottom_at": "near k = (0.33, 0.33, 0.14)", "distance_to_the_next_conduction_band_eV": 0.12, "hole_mass_mₑ": 7.4, "hole_masses_by_direction_mₑ": {"in the ab plane": 6.5, "along c": 10}, "hole_density_of_states_mass_mₑ": 7.9, "effective_density_of_valence_states_at_300_K_per_cm3": 5.6e+20, "valence_top_at": "Γ", "distance_to_the_next_valence_band_eV": 0.08}, "structure": {"cell": {"a": 5.289, "c": 6.197}, "sites": [["Rb", "1a", 0, 0, 0], ["Nb", "1b", "1/3", "2/3", 0.4475], ["Mo", "1c", "2/3", "1/3", 0.5379], ["O", "3d", 0.4019, 0.0041, 0.6743], ["O", "3d", 0.4073, 0.3917, 0.317]], "relaxed_in": "r²SCAN", "starting_structure": "a calculated one from the Alexandria database"}, "ground_state": {"method": "r²SCAN", "program": "dft", "energy_above_hull_meV_per_atom": 47, "magnetic_order": "none"}, "notes_on_the_results": {"notes": ["Electrons, whose edge lies at a point near k = (0.33, 0.33, 0.14): 4.97 mₑ in the ab plane and 110 along c, with a harmonic mean of 7.29. Their density-of-states mass, with all bands and valleys, is 18.4 mₑ. At the edge's own wavevector, the next band lies 0.19 eV higher. Among the states within 0.1 eV of the edge, that vertical distance falls to about 0.12 eV.", "HSE06 puts the conduction bottom at M, so the electrons' masses may differ from these."], "on_the_method": {"known_error": "We have no test on bands as narrow as its electrons' and holes', whose masses depend strongly on the functional, and whose real carriers often hop as small polarons."}}, "run_times": {"this_property": ["r²SCAN single point with band energies, 2 runs (9 atoms, 72 k-points): 13 s (bands at 1 k-point) and 30 s (bands at 68 k-points) on 4 vCPUs (Intel Xeon).", "r²SCAN single point with band energies, 3 runs (9 atoms, 72 k-points): from 8 s to 20 s (both of those: bands at 320 k-points) on 16 vCPUs (Intel Xeon), summing to 43 s.", "BoltzTraP2, band interpolation and Boltzmann transport (9 atoms, 7 bands, 336 irreducible k-points): 7 s on 4 vCPUs (Intel Xeon).", "Together these used 15 vCPU-minutes."]}}